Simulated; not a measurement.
{"material": "amorphous SiO₂/largely crystalline HfO₂ with an oxide layer of Mo", "family": "dipole layers between amorphous silica and largely crystalline hafnia", "design": {"dopant": "Mo", "codopant": null, "share": 50}, "added_cations_1e14_per_cm2": {"Mo": 7.26}, "method": "Learned potentials made this structure. NEP89 quenched the two films, and PET-MAD relaxed them, and then, with every mass set to 25 u, melted the middle of the stack at 5000 K, held it at 3200 K for 4.5 ps, cooled it to 1400 K in 9 ps and then to 100 K, and relaxed it. r²SCAN at 500 eV (PAW, Γ point, dipole correction) then relaxed it for up to 12 steps, towards 0.12 eV/Å. Atoms tagged 0 stayed where the potentials put them, and those tagged 2 moved as one body. The undoped stacks' and crystalline oxides' values were calculated beforehand in the DFT code, with the same PAW files. A threshold shift is the vacuum step of a blank, which is the same stack with a layer of HfO₂, less this stack's.", "check_against_measurements": "This method missed its check: for six elements, differences between mean shifts were 0.32 V off, where 0.25 was allowed and predicting no change gives 0.44. That supports a large change's direction, and not its size. The other quantities are unchecked. No measured shift was compared for Mo.", "limits": "There is no silicon channel, gate metal or fixed charge, and the layer was put at the interface by hand. The potentials have no explicit long-range electrostatics. PET-MAD's energies favour large dipoles more than r²SCAN's do, so it probably exaggerates differences between layers. The slab's free faces can set its gap. The melt's height is fixed by an assumed volume for each oxide, which the added thickness mostly repeats.", "note": "This is one small glass. Its step scatters from glass to glass by 0.6 to 1.2 V, depending on the layer, so only the mean of many is a prediction. A state's shares are as the DFT code divides it among the atoms, and another division would give other shares.", "zero_of_the_shifts": "The blank only adds HfO₂ to HfO₂, which should shift nothing, yet its vacuum step lies 0.26 ± 0.05 V from that of the stack with no layer, for an unknown cause. So the zero of these shifts is unsure by about that much, and those from the blank were mostly more negative than the measured ones. This layer's mean shift is negative from the blank and positive from the stack with no layer, so the calculation doesn't show which way it moves a threshold.", "threshold_shift_of_all_cells_V": {"mean": -0.252, "standard_error": 0.083, "cells": 124, "mean_from_the_stack_with_no_layer": 0.008}, "r2SCAN": {"vacuum_step_hafnia_less_silica_eV": 0.048, "slab_gap_eV": 1.987, "highest_filled_state_shares": {"O": 0.95, "Si": 0.0, "Hf": 0.05, "Mo": 0.0}, "lowest_empty_state_shares": {"O": 0.38, "Si": 0.0, "Hf": 0.04, "Mo": 0.58}, "threshold_shift_V": -1.437, "largest_force_left_eV_per_angstrom": 0.101, "dopants": {"Mo": {"effective_coordination_number": 4.11, "oxygen_bond_angstrom": 1.797, "share_of_its_oxygens_on_Si": 0.16, "share_of_its_oxygens_on_Hf": 0.47}}, "Si_O_Si_bridges": 45, "oxygens_on_one_Si": 6, "O_O_bonds": 0}, "structure_from_the_learned_potentials": {"cell_angstrom": [10.5, 10.5, 31.0], "elements": "O O O Si O O Si Si O O O O O O Si O O Si Si O O O Si O O Si Si Si Si O O O Si Si O O O O O O O O O Si O Si O O O O O O Si Si Si O Si O Si O Si O O Si O Si Si O O O O O O O Hf O O O Hf O O O Hf O O O O Hf Hf Hf O Hf Hf Hf O Hf Hf O Hf O Hf Hf O O O Hf Hf O O O O O Hf O O O Hf O O O Hf Hf O Hf O Hf Hf O O O O O O O O O Hf O O O O O O O O Mo O Mo O O O O O Mo O O O O O O O Mo Mo O O O O O O O Mo O O Mo O Mo", "tags": "00101011101100111000011000001111010101111000110011001100011111110000110021212221121112122211212111211121221221111212221222212111111222112222121211111111111111111111111111111111", "positions_angstrom": [[1.993, 1.491, 8.892], [4.124, 2.274, 7.495], [2.391, 9.266, 12.654], [9.264, 4.665, 5.971], [8.808, 9.08, 10.164], [5.684, 2.677, 5.464], [4.955, 9.517, 9.44], [5.99, 4.159, 10.864], [8.321, 1.201, 10.138], [8.797, 4.752, 7.526], [7.14, 6.974, 11.604], [0.667, 5.679, 9.525], [2.145, 7.383, 7.955], [10.11, 0.345, 8.648], [8.006, 5.73, 12.205], [10.446, 8.151, 12.422], [3.246, 3.402, 9.918], [0.971, 0.713, 7.885], [4.201, 2.12, 5.889], [4.209, 0.537, 5.527], [8.827, 8.846, 5.981], [5.083, 5.546, 10.952], [8.672, 10.411, 9.206], [0.707, 1.694, 6.602], [6.186, 9.282, 5.96], [2.077, 8.446, 6.723], [9.853, 7.606, 6.29], [4.667, 9.713, 6.348], [5.794, 1.015, 11.526], [4.723, 8.037, 12.087], [9.437, 5.609, 11.454], [6.561, 4.282, 9.329], [0.854, 7.152, 8.92], [10.194, 4.675, 10.368], [7.365, 2.613, 7.594], [7.186, 4.358, 11.938], [4.688, 10.034, 7.937], [3.571, 9.537, 10.3], [4.689, 7.402, 15.048], [0.783, 8.35, 10.042], [4.624, 0.252, 12.376], [10.065, 7.369, 7.917], [2.804, 2.816, 5.316], [7.881, 3.848, 8.512], [5.896, 0.157, 10.137], [8.688, 1.066, 11.716], [1.689, 9.894, 7.327], [1.978, 3.761, 7.593], [0.765, 3.663, 11.031], [2.901, 5.175, 15.304], [3.549, 8.567, 6.047], [7.71, 10.076, 7.984], [3.812, 9.392, 11.913], [2.333, 3.277, 11.268], [2.926, 2.761, 8.462], [8.186, 3.61, 5.298], [1.425, 3.113, 6.208], [5.58, 8.0, 9.654], [10.172, 8.984, 11.07], [9.801, 7.051, 16.45], [5.601, 7.118, 11.062], [10.049, 0.051, 11.702], [7.211, 0.833, 12.345], [1.38, 8.119, 13.228], [9.304, 6.249, 5.554], [7.235, 2.443, 5.972], [7.643, 9.903, 6.373], [7.726, 0.898, 5.682], [9.081, 3.735, 9.651], [2.903, 4.184, 12.455], [0.268, 4.088, 5.637], [0.856, 7.983, 5.739], [8.307, 4.881, 25.65], [9.486, 8.438, 22.06], [1.762, 3.128, 25.274], [6.748, 3.292, 16.774], [8.304, 1.382, 25.645], [0.291, 10.129, 23.888], [9.677, 8.378, 24.175], [9.407, 10.187, 19.922], [8.669, 4.771, 17.999], [0.289, 3.13, 23.886], [0.219, 8.607, 20.442], [1.107, 10.349, 21.193], [9.399, 4.806, 22.125], [3.014, 10.136, 23.69], [4.474, 5.549, 17.52], [1.763, 10.129, 25.276], [1.763, 6.628, 25.269], [7.014, 6.628, 25.277], [9.144, 2.925, 19.975], [3.128, 3.318, 21.49], [4.429, 8.381, 24.172], [3.054, 9.969, 21.504], [3.057, 8.381, 25.642], [8.049, 10.325, 21.486], [8.335, 6.441, 21.607], [7.014, 10.25, 16.543], [7.01, 3.128, 25.274], [0.593, 8.033, 18.498], [7.965, 3.276, 21.526], [10.172, 6.12, 18.238], [0.614, 1.38, 25.702], [9.652, 6.721, 20.102], [3.057, 4.878, 25.64], [9.677, 1.379, 24.174], [0.121, 1.562, 20.338], [5.866, 8.383, 25.702], [5.539, 3.128, 23.884], [4.252, 8.408, 22.172], [9.358, 1.328, 22.055], [1.308, 2.812, 21.23], [5.235, 1.328, 19.956], [3.016, 6.63, 23.686], [8.204, 5.877, 13.8], [5.542, 6.631, 23.888], [4.424, 1.378, 24.174], [0.616, 4.882, 25.7], [5.079, 7.075, 20.012], [8.265, 10.129, 23.691], [7.012, 10.129, 25.274], [9.675, 4.879, 24.175], [8.307, 8.379, 25.648], [3.038, 4.449, 18.372], [0.616, 8.376, 25.701], [3.546, 6.641, 21.44], [0.947, 8.802, 16.64], [6.948, 6.7, 16.263], [2.67, 7.611, 16.906], [1.207, 5.028, 17.965], [8.571, 1.574, 17.801], [8.264, 6.629, 23.692], [0.292, 6.628, 23.88], [5.865, 4.879, 25.699], [2.093, 8.026, 20.974], [4.28, 4.881, 22.143], [4.428, 4.879, 24.17], [5.863, 1.378, 25.701], [3.01, 3.125, 23.687], [3.056, 1.381, 25.65], [6.581, 2.961, 19.466], [8.261, 3.133, 23.69], [2.696, 5.196, 20.245], [5.543, 10.13, 23.881], [6.932, 0.031, 19.402], [2.84, 1.147, 17.919], [4.673, 1.037, 17.958], [8.319, 6.999, 15.284], [5.182, 8.443, 17.751], [1.112, 1.468, 18.599], [1.211, 3.066, 14.089], [0.696, 0.473, 14.236], [0.331, 5.383, 14.403], [1.932, 5.095, 13.913], [5.498, 2.614, 11.204], [4.92, 9.721, 20.283], [4.072, 1.409, 21.887], [8.172, 8.545, 14.656], [3.929, 3.001, 19.65], [1.051, 8.333, 14.763], [7.145, 8.325, 21.066], [0.686, 1.728, 13.127], [6.05, 8.508, 19.53], [9.69, 9.791, 16.985], [3.116, 0.525, 19.718], [6.794, 1.434, 21.525], [2.1, 1.735, 11.884], [2.848, 2.78, 17.156], [2.301, 10.335, 16.807], [2.151, 6.711, 12.978], [4.373, 7.195, 16.692], [9.417, 2.214, 12.618], [7.643, 8.4, 18.467], [7.76, 3.192, 18.112], [7.054, 5.028, 21.203], [8.121, 10.18, 17.782]]}, "structure_after_r2SCAN": {"cell_angstrom": [10.5, 10.5, 31.0], "elements": "O O O Si O O Si Si O O O O O O Si O O Si Si O O O Si O O Si Si Si Si O O O Si Si O O O O O O O O O Si O Si O O O O O O Si Si Si O Si O Si O Si O O Si O Si Si O O O O O O O Hf O O O Hf O O O Hf O O O O Hf Hf Hf O Hf Hf Hf O Hf Hf O Hf O Hf Hf O O O Hf Hf O O O O O Hf O O O Hf O O O Hf Hf O Hf O Hf Hf O O O O O O O O O Hf O O O O O O O O Mo O Mo O O O O O Mo O O O O O O O Mo Mo O O O O O O O Mo O O Mo O Mo", "tags": "00101011101100111000011000001111010101111000110011001100011111110000110021212221121112122211212111211121221221111212221222212111111222112222121211111111111111111111111111111111", "positions_angstrom": [[1.993, 1.491, 8.892], [4.124, 2.274, 7.495], [2.418, 9.282, 12.667], [9.264, 4.665, 5.971], [8.821, 9.076, 10.172], [5.684, 2.677, 5.464], [4.967, 9.547, 9.45], [6.023, 4.2, 10.896], [8.335, 1.2, 10.136], [8.797, 4.752, 7.526], [7.174, 7.018, 11.617], [0.664, 5.678, 9.512], [2.145, 7.383, 7.955], [10.11, 0.345, 8.648], [8.038, 5.784, 12.247], [10.477, 8.176, 12.447], [3.254, 3.401, 9.916], [0.971, 0.713, 7.885], [4.201, 2.12, 5.889], [4.209, 0.537, 5.527], [8.827, 8.846, 5.981], [5.12, 5.59, 10.952], [8.677, 10.402, 9.211], [0.707, 1.694, 6.602], [6.186, 9.282, 5.96], [2.077, 8.446, 6.723], [9.853, 7.606, 6.29], [4.667, 9.713, 6.348], [5.811, 1.049, 11.536], [4.756, 8.07, 12.095], [9.451, 5.628, 11.46], [6.583, 4.294, 9.35], [0.854, 7.152, 8.92], [10.197, 4.686, 10.376], [7.365, 2.613, 7.594], [7.205, 4.417, 11.98], [4.688, 10.034, 7.937], [3.588, 9.556, 10.312], [4.727, 7.546, 15.128], [0.784, 8.345, 10.045], [4.639, 0.284, 12.379], [10.065, 7.369, 7.917], [2.804, 2.816, 5.316], [7.881, 3.848, 8.512], [5.892, 0.209, 10.13], [8.707, 1.074, 11.714], [1.689, 9.894, 7.327], [1.978, 3.761, 7.593], [0.782, 3.691, 11.043], [2.983, 5.19, 15.299], [3.549, 8.567, 6.047], [7.71, 10.076, 7.984], [3.836, 9.418, 11.927], [2.348, 3.294, 11.276], [2.926, 2.761, 8.462], [8.186, 3.61, 5.298], [1.425, 3.113, 6.208], [5.615, 8.041, 9.663], [10.186, 8.983, 11.085], [9.822, 7.158, 16.494], [5.639, 7.159, 11.072], [10.06, 0.053, 11.698], [7.231, 0.837, 12.342], [1.41, 8.14, 13.267], [9.304, 6.249, 5.554], [7.235, 2.443, 5.972], [7.643, 9.903, 6.373], [7.726, 0.898, 5.682], [9.093, 3.739, 9.65], [2.932, 4.201, 12.453], [0.268, 4.088, 5.637], [0.856, 7.983, 5.739], [8.372, 5.058, 25.738], [9.569, 8.604, 22.137], [1.828, 3.306, 25.362], [6.908, 3.431, 16.795], [8.37, 1.559, 25.733], [0.357, 10.307, 23.976], [9.743, 8.556, 24.263], [9.467, 10.345, 19.999], [8.742, 4.937, 18.114], [0.355, 3.308, 23.974], [0.289, 8.772, 20.506], [1.173, 10.513, 21.278], [9.478, 4.984, 22.205], [3.08, 10.314, 23.778], [4.509, 5.708, 17.582], [1.829, 10.307, 25.364], [1.829, 6.805, 25.357], [7.08, 6.806, 25.365], [9.219, 3.091, 20.064], [3.202, 3.494, 21.585], [4.495, 8.558, 24.26], [3.117, 10.141, 21.586], [3.123, 8.559, 25.73], [8.129, 10.491, 21.585], [8.427, 6.603, 21.691], [7.095, 10.455, 16.612], [7.076, 3.306, 25.362], [0.641, 8.208, 18.533], [8.051, 3.446, 21.617], [10.237, 6.286, 18.317], [0.68, 1.558, 25.79], [9.745, 6.886, 20.18], [3.123, 5.056, 25.728], [9.743, 1.557, 24.262], [0.196, 1.722, 20.427], [5.932, 8.56, 25.79], [5.605, 3.306, 23.972], [4.319, 8.584, 22.257], [9.432, 1.5, 22.138], [1.386, 2.987, 21.287], [5.288, 1.492, 20.014], [3.082, 6.808, 23.774], [8.271, 5.982, 13.827], [5.607, 6.808, 23.975], [4.49, 1.556, 24.262], [0.682, 5.059, 25.788], [5.158, 7.257, 20.087], [8.331, 10.307, 23.779], [7.078, 10.307, 25.362], [9.741, 5.057, 24.263], [8.373, 8.557, 25.736], [3.106, 4.609, 18.473], [0.682, 8.554, 25.788], [3.627, 6.826, 21.512], [1.017, 8.949, 16.674], [6.979, 6.767, 16.316], [2.734, 7.763, 16.987], [1.277, 5.201, 18.048], [8.681, 1.72, 17.915], [8.33, 6.807, 23.78], [0.357, 6.806, 23.968], [5.931, 5.057, 25.787], [2.171, 8.202, 21.021], [4.341, 5.067, 22.229], [4.494, 5.056, 24.258], [5.929, 1.556, 25.788], [3.076, 3.302, 23.775], [3.122, 1.558, 25.738], [6.653, 3.106, 19.5], [8.327, 3.31, 23.778], [2.779, 5.368, 20.323], [5.609, 10.308, 23.969], [6.997, 0.178, 19.443], [2.872, 1.279, 17.983], [4.714, 1.189, 18.031], [8.342, 7.095, 15.344], [5.259, 8.618, 17.819], [1.156, 1.572, 18.666], [1.246, 3.077, 14.094], [0.713, 0.477, 14.227], [0.393, 5.368, 14.489], [1.98, 5.106, 13.94], [5.536, 2.652, 11.231], [4.997, 9.893, 20.37], [4.138, 1.584, 21.962], [8.161, 8.646, 14.734], [4.012, 3.17, 19.746], [1.102, 8.37, 14.801], [7.229, 8.496, 21.133], [0.704, 1.745, 13.135], [6.138, 8.69, 19.606], [9.752, 9.933, 17.007], [3.169, 0.684, 19.784], [6.874, 1.591, 21.583], [2.103, 1.752, 11.877], [2.882, 2.929, 17.275], [2.331, 10.481, 16.832], [2.159, 6.724, 12.99], [4.44, 7.364, 16.78], [9.446, 2.228, 12.591], [7.727, 8.564, 18.521], [7.853, 3.346, 18.182], [7.145, 5.196, 21.268], [8.208, 10.348, 17.845]]}, "run_times": ["melt and quench of 2 cells with the learned potential PET-MAD, 64 runs (176 atoms): 2,245 to 7,920 s each on 4 vCPUs (AMD EPYC, Intel Xeon).", "r²SCAN relaxation, 128 runs (176 atoms): 134 to 1,519 s each on 16 vCPUs (AMD EPYC, Intel Xeon).", "HSE06 single point, 4 runs (176 atoms): 613 to 1,022 s each on 16 vCPUs (AMD EPYC, Intel Xeon)."]}